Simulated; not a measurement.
{"property": "how strain changes a hop's barrier", "host": "rhombohedral LaAlO3", "formula": "LaAlO3", "defect": "an interstitial Na", "symbol": "Na_i", "method": "Plane-wave PAW DFT, in a supercell of 160 sites with one k-point away from Γ, Gaussian smearing of 0.01 eV and no symmetry, at 0 K and without vibrations, dispersion or spin–orbit coupling. The starts are the lowest form and the highest saddle of the lowest path for long-range travel that a search with elastic bands had found in r²SCAN, without strain and with an older build. r²SCAN relaxed the atoms to 0.005 eV/Å without strain, and to 0.01 at each strain of the series. The saddle, to twice those forces, came from a minimum-mode search that tested its curvature and order once but not its ends, and was mostly followed by relaxations across that mode and our own Newton steps along it. HSE06 and PBEsol each moved the atoms again, without strain. Each method has its own lattice and elastic constants, and its cutoff's middle is 570 eV in r²SCAN, 510 eV in HSE06 and 510 eV in PBEsol. Each relaxed cell was searched for lower electronic states. A strained one starts from the unstrained structure and magnetic order, so another form may come lower under strain. Dipoles come from the stress less the perfect supercell's, averaged over the defect's own symmetry. Charged formation energies have Kumagai and Oba's correction, with r²SCAN's static permittivity and its slope in the strain. Their dipoles take the band edge's own slope, in place of the program's estimated offset. A barrier is a plain difference of energies.", "known_error": "This kind missed its check against measurements. The main methods missed five measured migration volumes, all small, by 93% of their mean size on average. Only one was in a host with a gap, germanium, where r²SCAN has the right sign but over twice the size. No saddle's anisotropy was checked. A migration volume can depend on the supercell's size, mostly in oxides and Ge. In r²SCAN a larger supercell changed 13 of 77 migration volumes by over 10% and 0.5 Å³, with a median of 19% among those. Ten of them were among the 32 in oxides, and two among the five in Ge.", "definitions": "Strain and stress are positive in tension. The conventional cell's a lies along x and its b in the plane of x and y, and tensors are listed as xx, yy, zz, yz, xz and xy. The elastic dipole is minus the formation energy's slope in the strain, with the atoms' chemical potentials fixed. The relaxation volume is that energy's slope in the pressure, where 1 Å³ is 6.24 meV/GPa. It's the crystal's change of volume at a fixed number of sites. An atom's listed neighbours are only its nearest, and may leave out bonds that are over about a tenth longer. A charged defect's values depend on where its electrons go, and have the Fermi level tied to the valence band's top unless they name the conduction band. Where a strain splits either edge, dipoles and slopes take its mean. The barrier is the saddle's energy over the lowest form's, which needn't lie beside it, and leaves out the defect's formation. The migration dipole is the saddle's less the mean over the lowest form's orientations, and a positive migration volume means that pressure raises the barrier. Under biaxial strain the crystal is a film on the named plane with a free face, and under uniaxial stress a bar along the named direction with free sides, both by linear elasticity. Slopes are for the printed orientation under each equivalent plane or direction. The series takes at each sign the one that lowers the energy most, as if the defect could turn, and does so for the form and the saddle separately, so it gives the easiest copy of this hop, which needn't be enough for long-range travel. The barrier's slopes hold only while a strain splits the lowest form's orientations by less than kT.", "notes": ["This host's stress is far from linear in a strain of 1%, so its elastic constants, and the volumes and slopes that rest on them, are rough.", "This charge needn't be the stable one at a given Fermi level.", "The series has no value for the lowest form at a biaxial strain of -2%, a biaxial strain of -1% and a uniaxial strain of -1%, since the whole supercell distorted, so the strained host may not be stable around it.", "At a biaxial strain of -2% in r²SCAN, the saddle may have changed its form, as an atom moved 0.17 Å and its energy is 163 meV higher than the stresses account for.", "At a biaxial strain of -1% in r²SCAN, the saddle may have changed its form, as its energy is 21 meV lower than the stresses account for.", "At a uniaxial strain of +1% in r²SCAN, the saddle may have changed its form, as its energy is 15 meV higher than the stresses account for."], "host_crystal": {"space_group": "R-3c", "a_b_c_Å": {"r²SCAN": [5.369, 5.369, 13.111], "HSE06": [5.359, 5.359, 13.07], "PBEsol": [5.354, 5.354, 13.05]}, "volume_per_atom_Å3": {"r²SCAN": 10.91, "HSE06": 10.83, "PBEsol": 10.8}, "bulk_modulus_GPa": {"r²SCAN": 200, "HSE06": 200, "PBEsol": 195}, "elastic_constants_in_r²SCAN_GPa": {"C11": 335, "C12": 164, "C13": 95, "C14": 47, "C24": -47, "C33": 427, "C44": 114, "C56": 47, "C66": 86}, "band_gap_eV": {"r²SCAN": 4.39, "HSE06": 5.46, "PBEsol": 3.94}, "gap_under_pressure_meV_per_GPa": {"r²SCAN": -5.9, "HSE06": -9.1, "PBEsol": -7.3}}, "lowest_form": {"charge": 1, "net_spin_μB": 0, "structure_in_r²SCAN": {"point_group_within_0.1_Å": "-1", "in_words": "One Na lies between the sites, with 4 O at 2.03 to 2.04 Å, 2 La at 2.42 Å and 4 Al at 2.70 to 2.71 Å. The host's other largest moves are La by 0.52 Å and La by 0.52 Å.", "nearest_atoms_Å": ["Na 0.00 0.00 0.00", "O 0.10 1.60 1.25", "O -0.10 -1.60 -1.25", "O 1.54 0.77 -1.09", "O -1.54 -0.77 1.09", "La -1.71 1.00 -1.39", "La 1.71 -1.00 1.39", "Al 1.35 -0.78 -2.20", "Al -1.35 0.78 2.20", "Al 1.36 2.34 0.01", "Al -1.36 -2.34 -0.01"]}, "Bader_charges_and_volumes_in_r²SCAN": "Na +0.81 e and 5.4 Å³; the perfect host's Al +2.60 e and 3.0 Å³; the perfect host's La +2.14 e and 16.6 Å³; the perfect host's O -1.58 e and 11.6 Å³", "elastic_dipole_eV": {"r²SCAN": [20.0, 16.0, 23.4, -2.4, 6.8, -0.1], "HSE06": [19.3, 15.8, 24.7, -2.4, 7.1, 1.2], "PBEsol": [18.4, 15.9, 24.8, -1.7, 6.3, 2.1]}, "relaxation_volume_Å3": {"r²SCAN": 15.8, "HSE06": 15.9, "PBEsol": 16.1}, "relaxation_volume_with_the_Fermi_level_at_the_conduction_band_Å3": {"r²SCAN": 14.8, "HSE06": 14.4, "PBEsol": 14.9}}, "saddle": {"charge": 1, "net_spin_μB": 0, "structure_in_r²SCAN": {"point_group_within_0.1_Å": "2", "in_words": "One Na lies between the sites, with 1 O at 1.84 Å, 4 O at 2.17 to 2.19 Å, 1 La at 2.23 Å and 2 Al at 2.40 Å. The host's other largest moves are La by 0.73 Å, O by 0.50 Å and O by 0.35 Å.", "nearest_atoms_Å": ["Na 0.00 0.00 0.00", "O -0.92 -1.60 0.00", "O -1.81 1.19 0.06", "O 1.94 -0.97 -0.06", "O -0.51 0.36 -2.10", "O 0.56 -0.26 2.10", "La 1.12 1.94 0.00", "Al 0.76 -1.96 1.15", "Al -2.08 -0.32 -1.15", "O 2.19 3.79 0.00"]}, "Bader_charges_and_volumes_in_r²SCAN": "Na +0.80 e and 5.3 Å³", "elastic_dipole_eV": {"r²SCAN": [18.6, 34.5, 14.3, -0.9, 1.6, 13.8], "HSE06": [18.5, 34.2, 14.3, -0.9, 1.6, 13.6], "PBEsol": [18.7, 33.0, 13.6, -1.0, 1.7, 12.4]}, "relaxation_volume_Å3": {"r²SCAN": 18.1, "HSE06": 18.0, "PBEsol": 18.0}, "relaxation_volume_with_the_Fermi_level_at_the_conduction_band_Å3": {"r²SCAN": 17.2, "HSE06": 16.5, "PBEsol": 16.9}}, "hop": {"largest_moves_between_its_ends": "Na by (-1.3, 0.8, 2.2) Å", "barrier_eV": {"r²SCAN": 1.21, "HSE06": 1.19, "PBEsol": 1.14}, "migration_dipole_eV": {"r²SCAN": [0.6, 16.5, -9.0, -0.9, 1.6, 13.8], "HSE06": [0.9, 16.6, -10.4, -0.9, 1.6, 13.6], "PBEsol": [1.6, 15.9, -11.2, -1.0, 1.7, 12.4]}, "migration_volume_Å3": {"r²SCAN": 2.4, "HSE06": 2.1, "PBEsol": 2.0}, "slopes_of_the_barrier": {"meV_per_%_of_biaxial_strain": {"(0 0 1)": {"r²SCAN": -211, "HSE06": -222, "PBEsol": -228}}, "meV_per_%_of_strain_under_uniaxial_stress": {"[1 0 0], [0 1 0]": {"r²SCAN": 70, "HSE06": 68, "PBEsol": 86}, "[1 1 0]": {"r²SCAN": -283, "HSE06": -282, "PBEsol": -260}}}, "classical_rates_with_an_assumed_prefactor_of_1e13_per_s": {"at_400_°C": {"log10_of_hops_per_s": {"r²SCAN": 3.9, "HSE06": 4.1, "PBEsol": 4.5}, "factor_at_1_GPa_of_pressure": {"r²SCAN": 0.77, "HSE06": 0.79, "PBEsol": 0.81}, "range_of_the_methods_in_decades": 0.5}}}, "agreement_of_the_methods": "Each of the defect's volumes and slopes has 3 methods. Of the 8 that aren't close to zero, they agree on every sign, and their range is a median 6% of the largest size.", "series_in_r²SCAN": {"hydrostatic_pressure": {"volume_change_%": [-1.5, 0.0, 1.5], "pressure_GPa": [3.11, 0.0, -2.89], "lowest_form": {"mean_distance_from_Na_to_its_4_nearest_O_Å": [2.024, 2.034, 2.044]}, "saddle": {"mean_distance_from_Na_to_its_1_nearest_O_Å": [1.835, 1.845, 1.855]}, "barrier_eV": [1.259, 1.212, 1.168]}, "biaxial_strain_on_(0 0 1)": {"strain_%": [-2.0, -1.0, 0.0, 1.0, 2.0], "stress_GPa": [-9.87, -4.75, 0.0, 4.41, 8.51], "volume_change_per_unit_strain": 1.56, "lowest_form": {"mean_distance_from_Na_to_its_4_nearest_O_Å": [null, null, 2.034, 2.045, 2.056]}, "saddle": {"mean_distance_from_Na_to_its_1_nearest_O_Å": [1.813, 1.829, 1.845, 1.86, 1.875]}, "barrier_eV": [null, null, 1.212, 1.007, 0.829]}, "uniaxial_stress_along_[1 0 0]_unless_another_is_named": {"strain_%": [-1.0, 0.0, 1.0], "stress_GPa": [-2.92, 0.0, 3.09], "volume_change_per_unit_strain": 0.35, "lowest_form": {"mean_distance_from_Na_to_its_4_nearest_O_Å": [null, 2.034, 2.035]}, "saddle": {"direction": ["[1 0 0]", null, "[1 1 0]"], "mean_distance_from_Na_to_its_1_nearest_O_Å": [1.846, 1.845, 1.856]}, "barrier_eV": [null, 1.212, 1.012]}}, "run_times": ["r²SCAN relaxation and search for lower states of the perfect supercell, in the DFT code (160 atoms): 339 s on 8 vCPUs (AMD EPYC).", "r²SCAN relaxation and search for lower states, in the DFT code (161 atoms): 604 s on 8 vCPUs (Intel Xeon).", "r²SCAN relaxations and searches for lower states under strain of the perfect supercell, in the DFT code, 4 runs (160 atoms): 477 to 950 s each on 8 vCPUs (AMD EPYC).", "r²SCAN relaxations and searches for lower states under strain, in the DFT code (161 atoms): 1,514 s on 8 vCPUs (AMD EPYC).", "r²SCAN saddle search and search for lower states, in the DFT code (161 atoms): 2,348 s on 8 vCPUs (Intel Xeon).", "r²SCAN saddle searches and searches for lower states under strain, in the DFT code (161 atoms): 4,639 s on 8 vCPUs (Intel Xeon).", "HSE06 relaxation and search for lower states of the perfect supercell, in the DFT code (160 atoms): 37 s on one H200.", "HSE06 relaxation and search for lower states, in the DFT code (161 atoms): 39 s on one H100.", "HSE06 saddle search and search for lower states, in the DFT code (161 atoms): 34 s on one H100.", "PBEsol relaxation and search for lower states of the perfect supercell, in the DFT code (160 atoms): 165 s on 8 vCPUs (AMD EPYC).", "PBEsol relaxation and search for lower states, in the DFT code (161 atoms): 190 s on 8 vCPUs (AMD EPYC 9755).", "PBEsol saddle search and search for lower states, in the DFT code (161 atoms): 245 s on 8 vCPUs (Intel Xeon)."]}